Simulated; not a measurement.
{"formula": "ZrSi2", "space_group": "Cmcm", "property": "an error bar on a formation energy", "method": {"name": "BEEF-vdW's ensemble, starting from the crystal as relaxed in r²SCAN", "program": "VASP 6.6.1", "settings": {"compare": "elements"}, "run_in": "BEEF-vdW", "as_run": ["Energies in BEEF-vdW, by VASP. Each spread is one standard deviation over its ensemble of functionals, with the structures and densities held.", "The crystal was relaxed again in BEEF-vdW, without spin, as its ground state had no moments, and its volume stayed as it was."], "by_quantity": ["formation energy: BEEF-vdW, with its ensemble's spread"], "in_general": "The crystal, its elements and competing phases are relaxed in BEEF-vdW, a trained functional with an ensemble of variants (Wellendorff et al., 2012). Of our 124 nonmagnetic compounds, 65% had a measured enthalpy within one spread. BEEF-vdW's formation enthalpies were 0.18 eV per atom too shallow for insulators, 0.12 for carbides, nitrides and borides, and about right for intermetallics. The spread misses errors that all variants share, as in NiO. VASP gives the energies, their parts, forces and stresses, and ASE makes the ensemble's members from the parts. Our own scripts step the structures to their minima, take differences between phases, and work out the members' spread and shares."}, "notes": ["Energies in BEEF-vdW, by VASP. Each spread is one standard deviation over its ensemble of functionals, with the structures and densities held.", "It wasn't set against any competing phase."], "structure": {"cell": {"a": 3.687, "b": 14.868, "c": 3.666}, "sites": [["Zr", "4c", 0, 0.1059, 0.25], ["Si", "4c", 0, 0.4483, 0.25], ["Si", "4c", 0, 0.7498, 0.25]], "relaxed_in": "r²SCAN", "starting_structure": "a measured one from the Crystallography Open Database"}, "values": {"formation_energy_in_BEEF-vdW_in_eV_per_atom": -0.634, "spread_of_the_formation_energy_over_BEEF-vdW's_ensemble_in_eV_per_atom": 0.185}, "notes_on_the_results": {"notes": ["The crystal was relaxed again in BEEF-vdW, without spin, as its ground state had no moments, and its volume stayed as it was.", "Formation energy: −0.634 eV per atom, with a spread of 0.185, from hcp Zr (space group P6_3/mmc) and Si (space group Fd-3m)."], "on_the_method": {"uncertainty_of_the_calculation": {"formation energy": "0.18 eV per atom"}}}, "run_times": {"this_calculation": ["VASP, BEEF-vdW single point, 2 runs (6 atoms): 15 s (48 k-points, light settings) and 46 s (448 k-points) on 16 vCPUs (Intel Xeon).", "The learned potential PET-OMat, finite-difference Hessian to precondition DFT's relaxation, 2 runs (6 atoms): 8 to 9 s each on 4 vCPUs (Intel Xeon).", "VASP, BEEF-vdW relaxation, 2 runs (6 atoms): 87 s (196 k-points, 4 steps) and 2.3 min (448 k-points, 3 steps) on 16 vCPUs (Intel Xeon).", "VASP, BEEF-vdW single point with its error ensemble, 3 runs: from 25 s (2 atoms, 8×8×8 k-mesh) to 40 s (6 atoms, 448 k-points) on 16 vCPUs (AMD EPYC), summing to 92 s.", "Together these used 1.7 vCPU-hours."]}}